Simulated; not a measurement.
{"material": "amorphous Zr₀.₆La₀.₄O₁.₈ on 4H-SiC", "family": "amorphous insulators on GaN and silicon carbide", "design": {"channel": "4H-SiC", "host": "Zr", "guest": "La", "share": 0.4, "nitrogen": 0}, "what": "one cell of amorphous Zr₀.₆La₀.₄O₁.₈", "formula": "La14Zr21O63", "method": "Quenched from the melt with the learned potential PET-MAD, which also gave the vibrations, and relaxed with its cell in r²SCAN (our DFT code). The gap with vibrations is from one snapshot, so its difference from the gap at rest is noisy. A gap is at Γ. It passes over one filled level for every 20 anions, and up to as many empty ones that are spread over fewer than ten atoms. The optical permittivity is from r²SCAN in VASP.", "check_against_measurements": {"summary": "Barriers for holes were compared with 18 photoemission values from three groups, mostly of simple oxides on GaN. A change of insulator within one group's values was 0.63 eV off, against 1.03 eV for predicting no change, but among the metal oxides alone it was hardly better than predicting no change. Barriers for electrons failed the same check (1.6 eV off, no better than no change), and oxynitrides, the interface's own dipole and the other properties are unchecked.", "properties": {"barrier for holes": {"bar": "missed, with an error in a change of 0.63 eV, where 0.5 was allowed and predicting no change gives 1.03", "least_change_taken_as_resolved": "0.65 eV"}}, "failed": {"barrier for electrons": "an error in a change of 1.63 eV, against a bar of 0.50 and 1.60 for predicting no change"}}, "known_limit": "Against 12 measured cases on GaN and SiC, ten of this method's conduction edges were within about 0.8 eV, as often high as low. MgO's was about 3 eV too low, and that of an oxide of Al and Ti 1.5 eV too high. So a change in the barrier for electrons between insulators was no better than predicting none.", "caveats": ["By our own rule, a cell is partly crystallised if its cations' strongest Bragg peak is over half a perfect crystal's. Glassy ones have 0.15 to 0.4 of it, and some lie between.", "The hybrid's gaps of these glasses can miss those of real films by about 2 eV either way. Silica's is 9.9 eV against a measured 8.9 (Afanas'ev and Stesmans, 2000), and MgO's barriers on GaN are 2.3 eV for holes and 0.1 for electrons, against a measured 1.2 and 2.8 (Supardan and colleagues, 2019)."], "quench_ps": 13.8, "partly_crystallised": false, "density_g_cm3": 5.628, "optical_permittivity_zz": 4.302, "gap_ev": {"r2scan": 4.243, "hse06": 5.316, "dielectric_dependent_pbe0": 5.914, "dielectric_dependent_pbe0_with_vibrations": 5.907}, "cations": {"La": {"anions_around": 7.286, "median_bond_angstrom": 2.514}, "Zr": {"anions_around": 6.048, "median_bond_angstrom": 2.105}}, "largest_force_left_ev_angstrom": 0.058, "structure_from_learned_potential": {"lattice_angstrom": [[11.303, 0.0, 0.0], [0.0, 11.303, 0.0], [0.0, 0.0, 11.303]], "sites_fractional": [["La", 0.3181, 0.8298, 0.3038], ["La", 0.9509, 0.8504, 0.4739], ["La", 0.649, 0.3603, 0.9546], ["Zr", 0.9078, 0.5199, 0.5669], ["Zr", 0.0561, 0.6301, 0.2706], ["O", 0.7696, 0.1447, 0.5803], ["O", 0.2918, 0.1851, 0.5825], ["La", 0.9596, 0.9489, 0.1526], ["O", 0.2377, 0.392, 0.7735], ["O", 0.9818, 0.4727, 0.9455], ["O", 0.0367, 0.0384, 0.5193], ["O", 0.6285, 0.5502, 0.8191], ["O", 0.4022, 0.3873, 0.1886], ["La", 0.1881, 0.0142, 0.6787], ["O", 0.6596, 0.0748, 0.8246], ["O", 0.3134, 0.4988, 0.9831], ["O", 0.2177, 0.5557, 0.3272], ["O", 0.0513, 0.2243, 0.6897], ["Zr", 0.2864, 0.522, 0.1579], ["O", 0.55, 0.7674, 0.3414], ["Zr", 0.4621, 0.1269, 0.1785], ["O", 0.7901, 0.4946, 0.4212], ["La", 0.2692, 0.3007, 0.957], ["O", 0.0614, 0.8027, 0.6502], ["Zr", 0.7511, 0.4541, 0.2443], ["O", 0.4835, 0.3035, 0.8335], ["Zr", 0.9868, 0.3392, 0.0917], ["Zr", 0.1928, 0.331, 0.6135], ["O", 0.4878, 0.0557, 0.6706], ["O", 0.4458, 0.9609, 0.9265], ["O", 0.5678, 0.6908, 0.5997], ["O", 0.2927, 0.1191, 0.8441], ["O", 0.3959, 0.6652, 0.1804], ["O", 0.7916, 0.3167, 0.1243], ["O", 0.8576, 0.3524, 0.6073], ["Zr", 0.4168, 0.7825, 0.8658], ["Zr", 0.6835, 0.0141, 0.6603], ["O", 0.1243, 0.7775, 0.3669], ["O", 0.5451, 0.1686, 0.0248], ["O", 0.1317, 0.6136, 0.109], ["Zr", 0.6849, 0.7016, 0.7548], ["O", 0.803, 0.6424, 0.6319], ["O", 0.5471, 0.7403, 0.9871], ["O", 0.3617, 0.7265, 0.4874], ["Zr", 0.6716, 0.9035, 0.3324], ["La", 0.243, 0.9798, 0.004], ["Zr", 0.9571, 0.8462, 0.7888], ["Zr", 0.4348, 0.1119, 0.5021], ["O", 0.312, 0.4488, 0.5447], ["O", 0.8425, 0.9872, 0.3229], ["La", 0.1745, 0.6009, 0.8799], ["O", 0.3322, 0.8675, 0.7131], ["O", 0.6531, 0.3151, 0.3133], ["O", 0.0867, 0.2948, 0.4641], ["O", 0.5476, 0.2469, 0.5214], ["O", 0.3574, 0.6392, 0.7663], ["Zr", 0.5709, 0.6829, 0.161], ["Zr", 0.9687, 0.3463, 0.8077], ["O", 0.7969, 0.0543, 0.0898], ["O", 0.1515, 0.3595, 0.1499], ["O", 0.4265, 0.9587, 0.1749], ["O", 0.9779, 0.1823, 0.1907], ["O", 0.7671, 0.7714, 0.4207], ["O", 0.9271, 0.4958, 0.2008], ["La", 0.1699, 0.1845, 0.278], ["Zr", 0.4534, 0.8424, 0.5874], ["Zr", 0.6534, 0.6351, 0.4558], ["O", 0.6234, 0.0745, 0.2708], ["O", 0.692, 0.5472, 0.0963], ["O", 0.1534, 0.9843, 0.2], ["O", 0.6002, 0.5521, 0.3007], ["O", 0.5897, 0.9571, 0.5009], ["O", 0.0137, 0.7249, 0.9002], ["O", 0.5736, 0.845, 0.7522], ["O", 0.2696, 0.7828, 0.9555], ["O", 0.5974, 0.4663, 0.5329], ["O", 0.0444, 0.4834, 0.6804], ["Zr", 0.7093, 0.3145, 0.4961], ["La", 0.4594, 0.4751, 0.7078], ["La", 0.8815, 0.6401, 0.0261], ["Zr", 0.9537, 0.1922, 0.533], ["O", 0.8493, 0.2432, 0.3886], ["O", 0.3861, 0.1842, 0.3407], ["O", 0.3463, 0.957, 0.4798], ["O", 0.7904, 0.7856, 0.8809], ["O", 0.0507, 0.2572, 0.9434], ["O", 0.0604, 0.9708, 0.8498], ["La", 0.4502, 0.3996, 0.3795], ["La", 0.6519, 0.9386, 0.9902], ["O", 0.0045, 0.6072, 0.4524], ["La", 0.1992, 0.6367, 0.5373], ["O", 0.8059, 0.3232, 0.849], ["Zr", 0.7817, 0.1632, 0.2347], ["Zr", 0.4762, 0.1204, 0.8381], ["O", 0.6886, 0.8234, 0.1662], ["O", 0.8214, 0.9004, 0.6665], ["O", 0.2979, 0.1563, 0.1081], ["O", 0.9422, 0.7493, 0.1928]]}, "structure_after_r2scan": {"lattice_angstrom": [[11.347, 0.002, -0.042], [0.002, 11.3, -0.217], [-0.042, -0.217, 11.205]], "sites_fractional": [["La", 0.3278, 0.8247, 0.3033], ["La", 0.9594, 0.8518, 0.4636], ["La", 0.6473, 0.3512, 0.9544], ["Zr", 0.9107, 0.5312, 0.5734], ["Zr", 0.0649, 0.6257, 0.2783], ["O", 0.7653, 0.1579, 0.5803], ["O", 0.2738, 0.1833, 0.5876], ["La", 0.9601, 0.95, 0.1396], ["O", 0.2431, 0.3854, 0.7732], ["O", 0.96, 0.4707, 0.9465], ["O", 0.0356, 0.042, 0.5127], ["O", 0.6234, 0.5362, 0.812], ["O", 0.3993, 0.387, 0.179], ["La", 0.1701, 0.0162, 0.6901], ["O", 0.6545, 0.0753, 0.8288], ["O", 0.3136, 0.4975, 0.9759], ["O", 0.2316, 0.5596, 0.3254], ["O", 0.0415, 0.2251, 0.6872], ["Zr", 0.2909, 0.525, 0.1519], ["O", 0.5571, 0.7691, 0.3286], ["Zr", 0.4604, 0.1269, 0.183], ["O", 0.7865, 0.5044, 0.4275], ["La", 0.2682, 0.2954, 0.9592], ["O", 0.0662, 0.8071, 0.6501], ["Zr", 0.7503, 0.452, 0.247], ["O", 0.4768, 0.2929, 0.8381], ["Zr", 0.9834, 0.3388, 0.0908], ["Zr", 0.1795, 0.3409, 0.6126], ["O", 0.4926, 0.0536, 0.6631], ["O", 0.4411, 0.9555, 0.9254], ["O", 0.5868, 0.7009, 0.6013], ["O", 0.2882, 0.1102, 0.8469], ["O", 0.401, 0.6662, 0.1695], ["O", 0.7885, 0.3133, 0.1261], ["O", 0.853, 0.3662, 0.6119], ["Zr", 0.4111, 0.7786, 0.8547], ["Zr", 0.6948, 0.0224, 0.6604], ["O", 0.1402, 0.775, 0.3804], ["O", 0.5403, 0.1648, 0.0289], ["O", 0.13, 0.6074, 0.1093], ["Zr", 0.6793, 0.6942, 0.767], ["O", 0.8317, 0.6545, 0.674], ["O", 0.5474, 0.73, 0.9716], ["O", 0.3831, 0.7267, 0.4845], ["Zr", 0.6816, 0.9021, 0.3313], ["La", 0.2464, 0.9739, 0.0105], ["Zr", 0.9517, 0.8356, 0.788], ["Zr", 0.4202, 0.129, 0.5114], ["O", 0.3034, 0.4465, 0.543], ["O", 0.8454, 0.9907, 0.3195], ["La", 0.1689, 0.5934, 0.878], ["O", 0.3324, 0.8669, 0.7015], ["O", 0.6458, 0.3172, 0.3154], ["O", 0.0771, 0.2937, 0.4598], ["O", 0.5385, 0.2608, 0.536], ["O", 0.3479, 0.6338, 0.7526], ["Zr", 0.5765, 0.6786, 0.1483], ["Zr", 0.9538, 0.3446, 0.8057], ["O", 0.7946, 0.052, 0.0864], ["O", 0.1469, 0.3594, 0.1498], ["O", 0.4194, 0.9597, 0.1706], ["O", 0.9742, 0.183, 0.1871], ["O", 0.7737, 0.7644, 0.4171], ["O", 0.9258, 0.4975, 0.2068], ["La", 0.1652, 0.1865, 0.2783], ["Zr", 0.4692, 0.8531, 0.5869], ["Zr", 0.6475, 0.6414, 0.4462], ["O", 0.6237, 0.0682, 0.2689], ["O", 0.697, 0.5415, 0.0918], ["O", 0.1473, 0.9863, 0.2019], ["O", 0.5969, 0.5501, 0.2901], ["O", 0.6201, 0.9426, 0.506], ["O", 0.0102, 0.7198, 0.9044], ["O", 0.5733, 0.8454, 0.7607], ["O", 0.2682, 0.7765, 0.9492], ["O", 0.589, 0.4766, 0.5261], ["O", 0.0499, 0.4806, 0.6812], ["Zr", 0.702, 0.3241, 0.499], ["La", 0.4511, 0.458, 0.7098], ["La", 0.8834, 0.6459, 0.0393], ["Zr", 0.9468, 0.1928, 0.5285], ["O", 0.8421, 0.2515, 0.388], ["O", 0.3842, 0.1948, 0.3446], ["O", 0.3774, 0.9613, 0.4639], ["O", 0.7884, 0.7903, 0.888], ["O", 0.0481, 0.2628, 0.9377], ["O", 0.0521, 0.9626, 0.8601], ["La", 0.4437, 0.4081, 0.3763], ["La", 0.6489, 0.9355, 0.9872], ["O", 0.0146, 0.6056, 0.4588], ["La", 0.2152, 0.6559, 0.55], ["O", 0.7984, 0.2994, 0.8459], ["Zr", 0.7794, 0.1613, 0.2341], ["Zr", 0.4733, 0.1111, 0.8383], ["O", 0.6997, 0.8129, 0.1567], ["O", 0.836, 0.9197, 0.6688], ["O", 0.2964, 0.1556, 0.1114], ["O", 0.9577, 0.7555, 0.2135]]}, "run_times": ["r²SCAN and HSE06 on the channel's crystal in our DFT code (8 atoms): 8 s on 16 vCPUs (Intel Xeon).", "melt, quench and vibrations of the glass with PET-MAD, 6 runs (98 atoms): 708 to 824 s each on 4 vCPUs (Intel Xeon).", "r²SCAN relaxation of the glass in our DFT code, 6 runs (98 atoms): 171 to 575 s each on 16 vCPUs (AMD EPYC, Intel Xeon).", "levels of the glass in our DFT code, once with HSE06 and twice with dielectric-dependent PBE0, 6 runs (98 atoms): 228 to 655 s each on 16 vCPUs (AMD EPYC, Intel Xeon).", "melt and quench of the insulator on the channel with PET-MAD, 10 runs (264 atoms): 889 to 1,684 s each on 16 vCPUs (AMD EPYC, Intel Xeon).", "r²SCAN relaxation of the stack in our DFT code, 10 runs (360 atoms): 170 to 428 s each on 16 vCPUs (AMD EPYC, Intel Xeon)."]}